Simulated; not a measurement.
{"material": "P6/mmm YCu₅(0001) on R-3c GaF₃(0001)", "family": "metals on semiconductors and insulators", "design": {"substrate": "GaF3", "film": "YCu5", "fit": 1}, "method": "One abrupt interface between two stoichiometric slabs in vacuum, at 0 K, with the film strained to the substrate. Indices are on the axes of each space group's standard setting. Each crystal was relaxed beforehand in r²SCAN+rVV10 in VASP. The learned potential PET-MAD ranked its faces and endings, and with D3 chose the arrangement, and but for magnetic metals and some other magnets set the film's thinning and inner displacements and each slab's far face, which DFT holds as they are. r²SCAN+rVV10 in our DFT code (PAW, 480 eV, dipole correction) relaxed up to 6 Å on each side of the interface, and the same atoms of each slab alone, for up to three pairs of endings. The values are those of the pair with the highest work of separation less the cost of its two cuts, which is the potential's less what the bare slabs gain in DFT. Band edges are those of the unstrained bulk crystals in HSE06, plus any spin–orbit shift from r²SCAN in VASP, lined up by the atoms' potentials in each slab's middle, and followed to the interface along any field there.", "check_against_measurements": {"summary": "The barriers were compared with published measurements on 249 pairs, whatever face was measured and with a pair's two barriers related by its measured gap, and were 0.45 eV off for electrons and 0.53 for holes (root mean square), with the largest misses on wide gaps. Their differences between two substrates under one metal beat predicting none, though for electrons only narrowly without the gaps of over 5 eV, but those between two metals on one substrate didn't: they were 0.44 eV off against 0.38, though 70% of those measured at 0.2 eV or more had the right sign. The works were compared with those of 62 pairs, mostly from liquid drops on ceramics or glass and then raised by 28% (the median by which the solid metals' calculated surface energies exceed their liquids' measured surface tensions), and were 0.76 J/m² too high on average, most of all on nitrides, SiC and diamond, and their differences were worse than predicting none (1.04 against 0.54 J/m²). The dipole is unchecked. Where two metals' barriers were calculated to differ by 0.65 eV or more, the measured difference was typically a third of that, so a ranking of metals is the calculation's, and may not hold in real contacts. The 25 electron barriers that were calculated at 0.6 eV or less, with 1.5 eV or more for holes, were 0.5 eV too low on average. About a fifth of the library was added after this comparison: most of its magnets, ordered alloys and semimetals, every crystal of over 24 atoms, and those with Pr, Nd or a noble gas. Eleven electron barriers with those metals, seven of them Cr's, were then 0.77 eV off, or 0.43 without Cr on BN, which was 2.2 eV too low. Three more were stopped unfinished.", "properties": {"electron barrier": {"bar": "missed, with an error in a change of substrate of 0.63 eV, against a bar of 0.40 and 1.31 for predicting no change", "least_change_taken_as_resolved": "0.65 eV"}, "hole barrier": {"bar": "missed, with an error in a change of substrate of 0.80 eV, against a bar of 0.40 and 1.71 for predicting no change", "least_change_taken_as_resolved": "0.8 eV"}}, "failed": {"a barrier's change between two metals on one substrate": "an error of 0.44 eV, against a bar of 0.40 and 0.38 for predicting no change", "work of separation": "an error in a change of 1.04 J/m², against a bar of 0.45 and 0.54 for predicting no change"}}, "known_limit": "Against measurements of liquid metals on crystals with a gap, this method's works of separation did worse than predicting no change. They are those of ideal, clean faces, and can be many times the measured ones, above all on diamond, SiC and nitrides. Our DFT code often warns that a k-mesh, which is shifted off Γ, lacks the crystal's symmetry. For 107 bulk crystals with that warning, the HSE06 gaps were within 0.1 eV of VASP's. Its effect on the slabs is untested.", "warnings": ["Nothing tests how far the two crystals would react in time, or whether this interface could be grown. Other faces, endings or oxygen contents can give very different values."], "caution": "Some of these results are doubtful; see the notes after them.", "substrate": {"formula": "GaF3", "space_group": "R-3c", "lattice_lengths_A": [4.829, 4.829, 13.186], "face": "(0001)", "cells_in_the_ending": 2, "outer_planes_before_relaxing": "F, Ga at 1.1 Å, F₅ at 2.2 Å", "on_the_relaxed_bare_face": "each element's outermost atom lies at a depth of 0.0 Å for F and 1.7 Å for Ga", "hse06_gap_eV": 7.76, "r2scan_rvv10_gap_without_spin_orbit_coupling_eV": 6.19, "spin_orbit_coupling_included": true, "bare_ionisation_energy_eV": 13.44, "bare_electron_affinity_eV": 5.68}, "film": {"formula": "YCu5", "space_group": "P6/mmm", "lattice_lengths_A": [4.995, 4.995, 4.01], "face": "(0001)", "cells_in_the_ending": 1, "outer_planes_before_relaxing": "YCu₂, Cu₃ at 2.0 Å", "on_the_relaxed_bare_face": "each element's outermost atom lies at a depth of 0.0 Å for Cu and 0.0 Å for Y", "note": "The lattice lengths are the unstrained crystal's, and the bare levels the strained film's.", "bare_work_function_eV": 4.09}, "fit": "2 cells of YCu₅(0001) on 2 of GaF₃(0001), with [11-20] along [11-20], in 40.4 Å² and 108 atoms; the film is strained by −3.3% and −3.3% in the plane and +2.7% along its normal", "values": {"electron_barrier_eV": 0.24, "hole_barrier_eV": 7.52, "work_of_separation_J_per_m2": 2.27, "shortest_distance_across_A": 2.2, "interface_dipole_eV": -1.83}, "standard_errors": {"electron_barrier_eV": 0.2, "hole_barrier_eV": 0.2, "interface_dipole_eV": 0.2}, "definitions": {"electron_barrier_eV": "The substrate's conduction edge less the Fermi level.", "hole_barrier_eV": "The Fermi level less the substrate's valence edge.", "work_of_separation_J_per_m2": "The energy to part the interface into two relaxed slabs, with the film still strained.", "shortest_distance_across_A": "The shortest distance between an atom of the substrate and one of the film.", "interface_dipole_eV": "How far joining raises the film's levels against the substrate's, from where a common vacuum level puts them.", "standard_errors": "Rough allowances for tied endings, a field in a slab, charge in r²SCAN's bands or a semimetal's gap on the k-mesh. They aren't statistical, and leave out the method's own error."}, "search": ["the learned potential PET-MAD, with D3's dispersion, relaxed 32 placings of 4 pairs of endings, and has a work of separation of 2.68 J/m² for this one", "GaF₃(0001) is made neutral by a partly filled outer plane, and ends, before relaxing and in 2 cells of its face, in F, Ga at 1.1 Å, F₅ at 2.2 Å", "YCu₅ ends, before relaxing and in one cell of its face, in YCu₂, Cu₃ at 2.0 Å"], "other_endings": ["in the same DFT with GaF₃ ending in F₃, Ga₂ at 1.1 Å, F₆ at 2.2 Å, which ranks 0.15 J/m² behind: electron barrier 1.70 eV, hole barrier 6.06 eV, dipole −3.28 eV and work of separation 2.25 J/m², with a bare ionisation energy of 13.43 eV for GaF₃ and Cu–F nearest across (its joined cell's furthest atom, of F, moved 1.72 Å; less sure, for a rearranged joined cell, a rearranged bare slab and the start of a reaction or of mixing)", "in the same DFT with GaF₃ ending in F₃, Ga₂ at 1.1 Å, F₆ at 2.2 Å and YCu₅ ending in Cu₃, YCu₂ at 2.0 Å, which ranks 0.91 J/m² behind: electron barrier 1.78 eV, hole barrier 5.98 eV, dipole −2.80 eV and work of separation 1.51 J/m², with a bare ionisation energy of 13.43 eV for GaF₃, a bare work function of 4.65 eV for YCu₅ and Cu–F nearest across (its joined cell's furthest atom, of F, moved 2.68 Å; less sure, for a rearranged joined cell and a rearranged bare slab)"], "bonding": "shortest distance across 2.20 Å (Y–F, the film's atom first); contacts within 1.17 times their covalent radii and 0.7 Å of both atoms' shortest: Y–F 9.9 per nm² at 2.20–2.29 Å, Cu–Ga 2.5 per nm² at 2.27 Å", "structure": {"cell_A": [[-2.415, 4.182, 0.0], [-7.244, -4.182, 0.0], [0.0, 0.0, 48.0]], "symbols": "F Ga F F F F F Ga Ga F F F F F F Ga Ga F F F F F F Ga Ga F F F F F F Ga Ga F F F F F F Ga Ga F F F F F F Ga Ga F F F F F F Ga Ga F F F F F F Ga Ga F F F F F Ga F Cu Cu Cu Y Cu Cu Cu Cu Cu Y Cu Cu Cu Cu Cu Y Cu Cu Cu Cu Cu Y Cu Cu Cu Cu Cu Y Cu Cu Cu Cu Cu Y Cu Cu", "substrate_atoms": 72, "positions_from_the_learned_potential_A": [[-2.76, 1.76, 7.18], [-2.94, 1.62, 8.88], [-3.1, 3.18, 9.88], [-3.13, -0.04, 9.63], [-4.87, 1.7, 9.34], [-6.29, -0.96, 9.42], [-1.16, 1.67, 9.62], [-2.39, -1.31, 10.78], [-7.28, -1.47, 10.74], [-3.98, -1.25, 11.77], [-4.17, 1.43, 11.85], [-1.61, -0.07, 11.98], [-8.74, -1.25, 11.88], [-6.59, -2.88, 11.74], [-6.41, -0.15, 11.88], [-4.85, 0.01, 12.91], [-0.01, 0.01, 12.97], [-0.86, 1.29, 14.05], [-3.06, 2.79, 14.04], [-3.32, 0.14, 14.03], [-5.72, 1.26, 14.03], [-5.45, -1.4, 14.02], [-8.13, 0.14, 14.04], [-2.41, 1.39, 15.14], [-4.83, -2.79, 15.14], [-3.95, 1.52, 16.24], [-1.76, 0.0, 16.24], [-8.78, -1.52, 16.24], [-6.37, -2.66, 16.24], [-6.59, 0.0, 16.24], [-3.95, -1.52, 16.24], [-2.41, -1.39, 17.34], [-7.24, -1.39, 17.34], [-8.12, -0.13, 18.44], [-7.9, -2.79, 18.44], [-3.29, 2.92, 18.44], [-3.29, -0.13, 18.44], [-5.49, 1.39, 18.44], [-5.71, -1.27, 18.44], [-9.66, -0.0, 19.53], [-4.83, 0.0, 19.53], [-1.54, 0.13, 20.63], [-1.76, 2.79, 20.63], [-6.37, -2.92, 20.63], [-6.37, 0.13, 20.63], [-4.17, -1.39, 20.63], [-3.95, 1.27, 20.63], [-2.41, 1.39, 21.73], [-7.24, 1.39, 21.73], [-5.69, -1.52, 22.89], [-7.92, 0.03, 22.87], [-0.89, 1.5, 22.88], [-3.25, 2.65, 22.89], [-3.09, 0.01, 22.89], [-5.71, 1.51, 22.87], [-7.27, -1.39, 23.89], [-4.81, 2.79, 23.89], [-8.76, -1.22, 25.07], [-6.56, -2.7, 25.1], [-6.4, -0.08, 25.05], [-3.92, -1.41, 25.11], [-4.21, 1.39, 25.1], [-1.57, -0.11, 25.05], [-7.26, -4.12, 26.1], [-4.82, -0.12, 25.99], [-5.7, -0.96, 27.4], [-8.23, 0.09, 27.38], [-0.81, 1.34, 27.29], [-3.17, 2.88, 27.16], [-3.48, 0.21, 27.26], [-3.2, 1.58, 28.53], [-5.12, 1.99, 28.6], [-2.78, 2.76, 40.82], [-6.4, -3.52, 40.82], [-1.57, 0.66, 40.82], [-2.77, -1.42, 38.93], [-0.36, -0.03, 38.81], [-2.77, 1.37, 38.81], [-2.78, 2.76, 36.79], [-6.4, -3.52, 36.79], [-1.57, 0.66, 36.78], [-2.77, -1.42, 34.68], [-0.38, -0.04, 34.76], [-2.79, 1.35, 34.74], [-2.78, 2.76, 32.7], [-6.39, -3.52, 32.76], [-1.56, 0.65, 32.69], [-2.83, -1.43, 30.64], [-0.2, 0.03, 30.66], [-2.35, 1.59, 30.64], [-5.19, -1.42, 40.82], [-3.98, 0.66, 40.82], [-6.4, 0.66, 40.82], [-7.6, -1.42, 38.93], [-5.18, -0.03, 38.81], [-5.19, -2.82, 38.81], [-5.19, -1.43, 36.79], [-3.98, 0.67, 36.79], [-6.4, 0.66, 36.78], [-7.61, -1.43, 34.72], [-5.17, -0.01, 34.75], [-5.19, -2.82, 34.78], [-5.15, -1.43, 32.76], [-3.98, 0.69, 32.54], [-6.38, 0.7, 32.74], [-7.39, -1.36, 28.75], [-5.63, -0.31, 30.75], [-5.34, -2.89, 30.69]], "relaxed_positions_A": [[-2.76, 1.76, 7.18], [-2.94, 1.62, 8.88], [-3.1, 3.18, 9.88], [-3.13, -0.04, 9.63], [-4.87, 1.7, 9.34], [-6.29, -0.96, 9.42], [-1.16, 1.67, 9.62], [-2.39, -1.31, 10.78], [-7.28, -1.47, 10.74], [-3.98, -1.25, 11.77], [-4.17, 1.43, 11.85], [-1.61, -0.07, 11.98], [-8.74, -1.25, 11.88], [-6.59, -2.88, 11.74], [-6.41, -0.15, 11.88], [-4.85, 0.01, 12.91], [-0.01, 0.01, 12.97], [-0.86, 1.29, 14.05], [-3.06, 2.79, 14.04], [-3.32, 0.14, 14.03], [-5.72, 1.26, 14.03], [-5.45, -1.4, 14.02], [-8.13, 0.14, 14.04], [-2.41, 1.39, 15.14], [-4.83, -2.79, 15.14], [-3.95, 1.52, 16.24], [-1.76, 0.0, 16.24], [-8.78, -1.52, 16.24], [-6.37, -2.66, 16.24], [-6.59, 0.0, 16.24], [-3.95, -1.52, 16.24], [-2.41, -1.39, 17.34], [-7.24, -1.39, 17.34], [-8.12, -0.13, 18.44], [-7.9, -2.79, 18.44], [-3.29, 2.92, 18.44], [-3.29, -0.13, 18.44], [-5.49, 1.39, 18.44], [-5.71, -1.27, 18.44], [-9.66, 0.0, 19.53], [-4.83, 0.0, 19.53], [-1.54, 0.13, 20.63], [-1.76, 2.79, 20.63], [-6.37, -2.92, 20.63], [-6.37, 0.13, 20.63], [-4.17, -1.39, 20.63], [-3.95, 1.27, 20.63], [-2.41, 1.39, 21.73], [-7.24, 1.39, 21.73], [-5.72, -1.53, 22.83], [-7.9, 0.0, 22.81], [-0.88, 1.52, 22.82], [-3.29, 2.64, 22.84], [-3.07, 0.0, 22.84], [-5.71, 1.55, 22.83], [-7.27, -1.39, 23.92], [-4.81, 2.8, 23.94], [-8.78, -1.21, 25.0], [-6.56, -2.74, 25.03], [-6.38, -0.09, 25.01], [-3.95, -1.37, 25.05], [-4.26, 1.37, 25.06], [-1.54, -0.09, 25.0], [-7.23, -4.12, 26.15], [-4.85, -0.12, 26.06], [-5.74, -1.0, 27.38], [-8.19, 0.04, 27.32], [-0.75, 1.38, 27.24], [-3.18, 2.84, 27.07], [-3.48, 0.22, 27.22], [-3.17, 1.61, 28.55], [-5.08, 2.02, 28.56], [-2.79, 2.73, 40.81], [-6.41, -3.54, 40.81], [-1.58, 0.64, 40.81], [-2.78, -1.45, 38.92], [-0.37, -0.05, 38.8], [-2.79, 1.34, 38.8], [-2.79, 2.73, 36.78], [-6.41, -3.54, 36.78], [-1.58, 0.64, 36.78], [-2.78, -1.44, 34.68], [-0.38, -0.06, 34.74], [-2.8, 1.33, 34.72], [-2.78, 2.74, 32.68], [-6.4, -3.54, 32.74], [-1.57, 0.63, 32.68], [-2.83, -1.43, 30.63], [-0.19, 0.01, 30.64], [-2.29, 1.58, 30.63], [-5.2, -1.45, 40.81], [-4.0, 0.64, 40.81], [-6.41, 0.64, 40.81], [-7.61, -1.45, 38.92], [-5.2, -0.05, 38.8], [-5.2, -2.84, 38.8], [-5.2, -1.45, 36.78], [-4.0, 0.64, 36.78], [-6.41, 0.64, 36.78], [-7.62, -1.45, 34.68], [-5.17, -0.03, 34.73], [-5.19, -2.84, 34.76], [-5.15, -1.45, 32.74], [-3.98, 0.67, 32.51], [-6.38, 0.69, 32.73], [-7.42, -1.38, 28.89], [-5.58, -0.28, 30.73], [-5.33, -2.9, 30.68]], "largest_force_eV_per_A": 0.02}, "notes_on_the_results": {"warnings": ["GaF₃'s bare levels, and so the dipole, are those of its partly filled plane, and may be far from a real surface's. So may the line-up, where the crystals hardly bond.", "The Fermi level has reached r²SCAN's own conduction band, whose carriers hold it back, so the barriers are less sure. The edges are read just behind the relaxed atoms.", "The joined cell has rearranged, moving an atom of F in GaF₃ by 1.5 Å and an atom of Y in YCu₅ by 1.7 Å, and another search could end elsewhere.", "The crystals have begun to react or mix, and the values include that. These atoms have lost at least half of their shortest bonds to their own crystal, and are bonded to the other: 1 F of GaF₃ (from Ga to Y) and 1 Y of YCu₅ (from Cu to F).", "Alone, the slab of GaF₃ has rearranged, moving an atom of F by 1.6 Å. Its bare levels are that slab's, and the work is measured against it.", "The calculated cell of GaF₃ differs in shape from its measured one by over 5%, so the fit and the strains may not be the real crystal's."]}, "run_times": ["structure search with the learned potential PET-MAD and D3 (108 atoms): 684 s on 16 vCPUs (AMD EPYC).", "r²SCAN+rVV10 potentials and edges of a bulk crystal in our DFT code (8 atoms): 7 s on 16 vCPUs (AMD EPYC).", "HSE06 band edges of a bulk crystal in our DFT code (8 atoms): 15 s on 16 vCPUs (Intel Xeon).", "r²SCAN+rVV10 relaxation of a slab in our DFT code, 7 runs (36 to 108 atoms): 31 to 1,918 s each on 16 vCPUs (Intel Xeon).", "r²SCAN+rVV10 single point of a slab in our DFT code, 7 runs (36 to 108 atoms): 61 to 599 s each on 16 vCPUs (Intel Xeon)."]}